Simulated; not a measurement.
{"material": "amorphous SiO₂/largely crystalline HfO₂ with an oxide layer of 50% Sr and 50% Ta", "family": "dipole layers between amorphous silica and largely crystalline hafnia", "design": {"dopant": "Ta", "codopant": "Sr", "share": 50}, "added_cations_1e14_per_cm2": {"Sr": 3.63, "Ta": 3.63}, "method": "Learned potentials made this structure. NEP89 quenched the two films, and PET-MAD relaxed them, and then, with every mass set to 25 u, melted the middle of the stack at 5000 K, held it at 3200 K for 4.5 ps, cooled it to 1400 K in 9 ps and then to 100 K, and relaxed it. r²SCAN at 500 eV (PAW, Γ point, dipole correction) then relaxed it for up to 12 steps, towards 0.12 eV/Å. Atoms tagged 0 stayed where the potentials put them, and those tagged 2 moved as one body. The undoped stacks' and crystalline oxides' values were calculated beforehand in the DFT code, with the same PAW files. A threshold shift is the vacuum step of a blank, which is the same stack with a layer of HfO₂, less this stack's.", "check_against_measurements": "This method missed its check: for six elements, differences between mean shifts were 0.32 V off, where 0.25 was allowed and predicting no change gives 0.44. That supports a large change's direction, and not its size. The other quantities are unchecked. Measured with Sr alone, in other stacks: the most negative of five caps of unknown dose (Kirsch et al., Applied Physics Letters, 2008), whose shifts were 0.25 to 0.6 V in size (Sivasubramani et al., VLSI Symposium 2007).", "limits": "There is no silicon channel, gate metal or fixed charge, and the layer was put at the interface by hand. The potentials have no explicit long-range electrostatics. PET-MAD's energies favour large dipoles more than r²SCAN's do, so it probably exaggerates differences between layers. The slab's free faces can set its gap. The melt's height is fixed by an assumed volume for each oxide, which the added thickness mostly repeats.", "note": "This is one small glass. Its step scatters from glass to glass by 0.6 to 1.2 V, depending on the layer, so only the mean of many is a prediction. A state's shares are as the DFT code divides it among the atoms, and another division would give other shares.", "zero_of_the_shifts": "The blank only adds HfO₂ to HfO₂, which should shift nothing, yet its vacuum step lies 0.26 ± 0.05 V from that of the stack with no layer, for an unknown cause. So the zero of these shifts is unsure by about that much, and those from the blank were mostly more negative than the measured ones.", "threshold_shift_of_all_cells_V": {"mean": -0.627, "standard_error": 0.074, "cells": 128, "mean_from_the_stack_with_no_layer": -0.362}, "r2SCAN": {"vacuum_step_hafnia_less_silica_eV": -0.365, "slab_gap_eV": 3.954, "highest_filled_state_shares": {"O": 0.96, "Si": 0.0, "Hf": 0.04, "Ta": 0.0, "Sr": 0.0}, "lowest_empty_state_shares": {"O": 0.35, "Si": 0.01, "Hf": 0.04, "Ta": 0.58, "Sr": 0.01}, "threshold_shift_V": -0.603, "largest_force_left_eV_per_angstrom": 0.271, "dopants": {"Sr": {"effective_coordination_number": 5.45, "oxygen_bond_angstrom": 2.529, "share_of_its_oxygens_on_Si": 0.4, "share_of_its_oxygens_on_Hf": 0.4}, "Ta": {"effective_coordination_number": 4.97, "oxygen_bond_angstrom": 1.932, "share_of_its_oxygens_on_Si": 0.2, "share_of_its_oxygens_on_Hf": 0.6}}, "Si_O_Si_bridges": 44, "oxygens_on_one_Si": 8, "O_O_bonds": 0}, "structure_from_the_learned_potentials": {"cell_angstrom": [10.5, 10.5, 30.0], "elements": "O O O Si O O Si O O Si Si Si O O Si Si O Si O Si O Si Si Si O O Si O Si O O O Si Si O O Si O O Si O O Si O O O O O O O O O O Si O Si Si O O Si O O O O O O O O Si O O O O Hf Hf O O O O O O O O Hf Hf O O Hf O O O Hf O O O O Hf Hf O O O O Hf O Hf O O O Hf O Hf Hf O O O O O Hf Hf Hf O O O Hf Hf O O Hf O Hf O O O Hf O Hf O O O O Hf O Hf O Ta O O O O O Sr O Ta Ta Sr Sr O O O O O Sr O O Ta O", "tags": "0110111100111100010000100000110111010111101111010000110011100111100010102121122122212112121111111122221112222122121112211221221112222211211222111111111111111111111111", "positions_angstrom": [[9.99, 1.163, 5.631], [7.788, 1.415, 11.064], [3.373, 1.796, 14.728], [6.334, 0.602, 7.42], [10.269, 8.342, 9.588], [9.129, 2.992, 12.789], [0.034, 3.58, 13.445], [1.54, 7.141, 12.38], [8.33, 4.993, 8.123], [7.31, 4.896, 9.387], [0.213, 1.508, 9.437], [4.347, 8.776, 10.084], [8.052, 9.189, 10.769], [10.265, 2.606, 10.57], [10.016, 8.405, 8.011], [2.273, 7.023, 7.241], [2.165, 5.665, 6.343], [6.195, 6.682, 11.513], [5.89, 4.426, 8.707], [10.462, 2.546, 6.42], [2.137, 4.033, 8.412], [7.879, 7.685, 6.197], [4.009, 4.639, 12.134], [8.198, 4.75, 6.506], [9.816, 9.944, 7.51], [5.176, 10.099, 6.868], [4.969, 8.501, 7.09], [7.59, 0.715, 6.402], [8.761, 2.719, 11.197], [6.993, 6.299, 10.13], [8.616, 7.689, 7.635], [5.521, 5.157, 11.922], [0.403, 6.176, 11.69], [9.559, 8.551, 11.055], [2.608, 6.528, 8.766], [7.948, 3.936, 10.536], [9.007, 10.452, 6.185], [3.468, 5.405, 13.463], [3.196, 4.89, 10.773], [8.014, 0.138, 10.047], [3.868, 3.056, 12.465], [3.49, 7.952, 6.646], [3.794, 5.637, 15.056], [7.008, 7.036, 12.806], [9.553, 0.419, 9.639], [2.738, 0.709, 12.2], [8.546, 9.016, 5.434], [0.263, 5.009, 12.801], [6.987, 0.029, 8.786], [0.841, 7.789, 7.29], [8.214, 6.169, 5.664], [1.482, 3.083, 6.059], [2.705, 8.94, 10.425], [2.879, 2.002, 13.204], [6.249, 7.796, 6.352], [5.566, 3.624, 7.308], [2.189, 5.196, 9.559], [2.396, 0.068, 18.918], [1.705, 0.91, 9.768], [2.477, 4.132, 6.827], [10.492, 2.224, 8.002], [1.278, 2.539, 13.272], [5.014, 7.784, 11.18], [4.427, 10.465, 10.225], [9.528, 6.989, 11.589], [5.664, 2.043, 7.621], [4.088, 3.887, 6.68], [4.992, 8.235, 8.679], [2.81, 0.084, 10.674], [6.736, 4.058, 6.26], [0.769, 5.491, 10.278], [9.41, 3.754, 6.076], [3.469, 0.338, 22.552], [8.946, 0.42, 20.475], [2.056, 5.595, 23.037], [10.226, 3.852, 18.739], [2.282, 9.106, 20.907], [8.677, 2.096, 24.517], [8.679, 9.092, 24.518], [7.68, 7.561, 18.769], [0.941, 0.345, 22.752], [6.192, 3.846, 22.752], [0.62, 9.096, 24.564], [3.343, 2.782, 16.556], [9.973, 0.344, 24.144], [2.328, 5.639, 20.919], [10.438, 0.281, 19.001], [2.058, 9.095, 23.038], [2.227, 3.947, 19.021], [8.678, 5.596, 24.52], [9.288, 2.22, 17.038], [8.723, 3.849, 20.405], [7.517, 2.027, 20.885], [10.103, 9.103, 20.754], [7.598, 5.614, 20.92], [7.645, 0.307, 18.878], [3.788, 7.267, 20.36], [6.229, 1.997, 18.932], [8.721, 7.339, 22.56], [3.427, 9.092, 24.51], [8.721, 0.34, 22.561], [0.619, 2.096, 24.565], [9.862, 7.817, 16.965], [4.871, 9.029, 20.776], [1.026, 5.625, 19.23], [6.193, 0.347, 22.752], [3.468, 3.842, 22.554], [0.94, 3.845, 22.749], [4.721, 7.345, 24.139], [10.06, 5.556, 20.567], [7.309, 9.096, 23.045], [2.056, 2.096, 23.037], [7.57, 9.083, 20.925], [5.867, 2.095, 24.566], [8.649, 9.354, 16.709], [1.671, 2.126, 17.194], [10.024, 2.18, 20.577], [4.72, 0.344, 24.138], [9.973, 3.844, 24.143], [1.046, 2.065, 19.148], [2.292, 1.994, 20.798], [0.942, 7.344, 22.751], [6.194, 7.346, 22.754], [3.682, 3.848, 20.398], [4.721, 3.844, 24.138], [5.868, 5.594, 24.566], [4.924, 7.773, 18.552], [6.316, 9.074, 19.294], [4.753, 5.491, 20.099], [7.308, 2.096, 23.044], [3.426, 2.093, 24.508], [3.428, 5.596, 24.509], [0.621, 5.594, 24.564], [9.973, 7.344, 24.143], [0.922, 8.917, 17.314], [8.794, 7.271, 20.46], [3.47, 7.34, 22.553], [4.827, 2.127, 20.484], [10.459, 7.508, 15.008], [8.718, 3.843, 22.561], [7.308, 5.596, 23.046], [5.867, 9.097, 24.565], [3.755, 0.298, 20.431], [4.662, 3.132, 18.056], [8.167, 0.759, 16.585], [5.314, 5.631, 15.509], [5.055, 0.148, 18.795], [10.283, 7.476, 18.972], [10.232, 3.789, 15.007], [1.926, 9.486, 14.425], [7.268, 5.23, 14.143], [8.338, 0.85, 14.808], [0.991, 9.133, 19.396], [1.585, 7.761, 14.173], [10.413, 0.33, 13.829], [3.367, 9.04, 17.062], [0.312, 5.726, 17.164], [7.424, 3.644, 18.878], [8.23, 5.14, 16.5], [10.364, 9.439, 12.084], [2.929, 4.548, 15.884], [6.161, 5.604, 18.029], [6.47, 1.458, 16.869], [2.274, 7.42, 18.998], [9.714, 4.143, 16.824], [3.016, 7.101, 15.29]]}, "structure_after_r2SCAN": {"cell_angstrom": [10.5, 10.5, 30.0], "elements": "O O O Si O O Si O O Si Si Si O O Si Si O Si O Si O Si Si Si O O Si O Si O O O Si Si O O Si O O Si O O Si O O O O O O O O O O Si O Si Si O O Si O O O O O O O O Si O O O O Hf Hf O O O O O O O O Hf Hf O O Hf O O O Hf O O O O Hf Hf O O O O Hf O Hf O O O Hf O Hf Hf O O O O O Hf Hf Hf O O O Hf Hf O O Hf O Hf O O O Hf O Hf O O O O Hf O Hf O Ta O O O O O Sr O Ta Ta Sr Sr O O O O O Sr O O Ta O", "tags": "0110111100111100010000100000110111010111101111010000110011100111100010102121122122212112121111111122221112222122121112211221221112222211211222111111111111111111111111", "positions_angstrom": [[9.99, 1.163, 5.631], [7.692, 1.428, 10.957], [3.082, 1.918, 14.643], [6.334, 0.602, 7.42], [10.255, 8.379, 9.605], [9.032, 2.799, 12.742], [-0.045, 3.46, 13.297], [1.45, 6.97, 12.071], [8.33, 4.993, 8.123], [7.31, 4.896, 9.387], [0.2, 1.526, 9.439], [4.329, 8.801, 10.056], [8.09, 9.227, 10.852], [10.176, 2.646, 10.502], [10.016, 8.405, 8.011], [2.273, 7.023, 7.241], [2.165, 5.665, 6.343], [6.093, 6.668, 11.47], [5.89, 4.426, 8.707], [10.462, 2.546, 6.42], [2.137, 4.033, 8.412], [7.879, 7.685, 6.197], [3.822, 4.54, 12.055], [8.198, 4.75, 6.506], [9.816, 9.944, 7.51], [5.176, 10.099, 6.868], [4.969, 8.501, 7.09], [7.59, 0.715, 6.402], [8.683, 2.696, 11.144], [6.91, 6.296, 10.093], [8.616, 7.689, 7.635], [5.282, 5.197, 11.84], [0.247, 6.028, 11.535], [9.529, 8.463, 11.082], [2.608, 6.528, 8.766], [7.9, 3.974, 10.578], [9.007, 10.452, 6.185], [3.108, 5.105, 13.367], [3.002, 4.803, 10.726], [8.015, 0.125, 10.038], [3.857, 2.93, 12.296], [3.49, 7.952, 6.646], [3.238, 5.662, 14.908], [6.938, 6.921, 12.755], [9.576, 0.4, 9.684], [2.748, 0.601, 12.168], [8.546, 9.016, 5.434], [0.03, 4.91, 12.685], [6.987, 0.029, 8.786], [0.841, 7.789, 7.29], [8.214, 6.169, 5.664], [1.482, 3.083, 6.059], [2.683, 8.966, 10.354], [2.779, 1.971, 13.071], [6.249, 7.796, 6.352], [5.566, 3.624, 7.308], [2.077, 5.202, 9.512], [1.748, -0.421, 18.618], [1.698, 0.958, 9.76], [2.477, 4.132, 6.827], [10.492, 2.224, 8.002], [1.195, 2.486, 12.919], [4.986, 7.844, 11.169], [4.42, 10.488, 10.149], [9.389, 6.886, 11.447], [5.664, 2.043, 7.621], [4.088, 3.887, 6.68], [4.992, 8.235, 8.679], [2.816, 0.1, 10.62], [6.736, 4.058, 6.26], [0.582, 5.391, 10.09], [9.41, 3.754, 6.076], [2.829, -0.231, 22.157], [8.32, -0.164, 20.087], [1.416, 5.026, 22.642], [9.688, 3.222, 18.34], [1.689, 8.538, 20.52], [8.037, 1.527, 24.121], [8.039, 8.523, 24.122], [6.933, 6.971, 18.476], [0.301, -0.224, 22.356], [5.552, 3.277, 22.357], [-0.021, 8.527, 24.168], [2.634, 2.781, 16.478], [9.333, -0.225, 23.748], [1.665, 4.989, 20.512], [9.79, -0.302, 18.595], [1.417, 8.526, 22.642], [1.731, 3.49, 18.447], [8.038, 5.027, 24.124], [8.83, 1.529, 16.452], [8.143, 3.276, 20.02], [6.885, 1.46, 20.472], [9.504, 8.547, 20.402], [6.98, 5.018, 20.523], [7.034, -0.264, 18.482], [3.156, 6.767, 19.969], [5.657, 1.457, 18.559], [8.08, 6.77, 22.164], [2.787, 8.524, 24.115], [8.081, -0.229, 22.165], [-0.022, 1.527, 24.169], [9.443, 7.323, 16.51], [4.263, 8.523, 20.436], [0.407, 5.099, 18.812], [5.553, -0.222, 22.356], [2.827, 3.273, 22.158], [0.299, 3.276, 22.354], [4.08, 6.776, 23.743], [9.422, 5.001, 20.108], [6.669, 8.527, 22.649], [1.415, 1.527, 22.641], [6.953, 8.544, 20.536], [5.226, 1.526, 24.17], [8.051, 8.711, 16.4], [1.146, 1.556, 16.817], [9.414, 1.59, 20.184], [4.08, -0.225, 23.742], [9.333, 3.275, 23.748], [0.44, 1.406, 18.742], [1.679, 1.519, 20.382], [0.302, 6.775, 22.355], [5.554, 6.777, 22.358], [3.071, 3.34, 20.006], [4.08, 3.276, 23.742], [5.227, 5.025, 24.17], [4.198, 7.304, 18.216], [5.658, 8.532, 18.926], [4.133, 4.993, 19.785], [6.667, 1.527, 22.648], [2.785, 1.524, 24.112], [2.787, 5.027, 24.113], [-0.02, 5.025, 24.168], [9.332, 6.775, 23.747], [0.434, 8.444, 16.983], [8.136, 6.708, 20.061], [2.829, 6.772, 22.157], [4.22, 1.605, 20.098], [10.083, 7.299, 14.571], [8.078, 3.274, 22.165], [6.668, 5.027, 22.65], [5.227, 8.528, 24.169], [3.162, -0.204, 20.073], [4.166, 2.746, 17.746], [7.558, 0.1, 16.198], [4.768, 5.695, 15.364], [4.426, -0.348, 18.415], [9.611, 6.99, 18.559], [10.231, 3.31, 14.877], [1.485, 9.596, 14.418], [6.609, 5.033, 13.994], [7.753, 0.098, 14.42], [0.381, 8.555, 19.043], [1.049, 7.974, 13.703], [10.061, 0.498, 14.022], [2.811, 9.079, 16.564], [-0.453, 5.23, 16.799], [6.94, 3.045, 18.427], [7.602, 4.314, 16.03], [10.377, 9.139, 12.303], [2.398, 4.646, 15.854], [5.542, 5.094, 17.722], [5.907, 0.881, 16.494], [1.569, 6.834, 18.694], [9.141, 3.495, 16.481], [2.467, 7.13, 14.806]]}, "run_times": ["melt and quench of 2 cells with the learned potential PET-MAD, 64 runs (166 atoms): 3,141 to 6,192 s each on 4 vCPUs (AMD EPYC).", "r²SCAN relaxation, 128 runs (166 atoms): 117 to 1,399 s each on 16 vCPUs (AMD EPYC, Intel Xeon).", "HSE06 single point, 4 runs (166 atoms): 472 to 750 s each on 16 vCPUs (AMD EPYC, Intel Xeon)."]}